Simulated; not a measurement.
{"formula": "La2Co3Ge5", "space_group": "Ibam", "property": "magnetic ground state among collinear orders", "method": {"name": "r²SCAN", "program": "dft", "known_error": "On metals of V to Ni other than oxides and halides in our tests, it told rightly whether a magnet has a net moment or is an antiferromagnet in 82 of 96, made strong magnets' net moments 14% too large on average, and gave moments to 13 of 22 that have no magnetic order. Its competing phases and elements may have used any of our builds. Put on one zero, their energies agreed within 0.13 meV per atom in nine of ten, but about one magnetic run in fifty ended in another state."}, "notes": ["The moments are spins alone, and a site's is that within a sphere whose radius is about 0.4 of its atom's shortest bond.", "A label such as Co1 counts that element's sites, in the structure's order.", "r²SCAN puts the magnetic metals Cr, Fe and Co too low in energy beside many of their compounds, so one that has been made can seem unstable, most of all where that element is among its competing phases.", "Plain r²SCAN's moments in the antiferromagnetic metals that we tested were about right where the measured ones are large, but 1 to 2 μB too high where those are about 2 μB or less. Plain r²SCAN also gives moments, small or large, to many metals that have no magnetic order."], "caution": "Some of these results are doubtful; see the notes after them.", "structure": {"cell": {"a": 9.826, "b": 11.98, "c": 5.956}, "sites": [["La", "8j", 0.241, 0.3686, 0], ["Co", "4a", 0, 0, 0.25], ["Co", "8j", 0.1102, 0.6345, 0], ["Ge", "4b", 0.5, 0, 0.25], ["Ge", "8g", 0, 0.2415, 0.25], ["Ge", "8j", 0.1519, 0.1015, 0]], "relaxed_in": "r²SCAN", "starting_structure": "a calculated one from the Alexandria database"}, "values": {"magnetic_order": "antiferromagnetic", "kind_of_order_is_decided_in_this_method": false, "net_moment_μB_per_formula_unit": 0.0, "site_moments_μB": {"Co1": [1.22, -1.22], "Co2": [0.36, -0.36, 0.13, -0.13]}, "list_of_orders": [{"order": "the ground state's order (spins opposed in none of the Co1–Co1 pairs at 2.97 Å and half at 7.75 Å)", "energy_meV_per_magnetic_atom": -3.3}, {"order": "parallel spins", "energy_meV_per_magnetic_atom": 0}, {"order": "spins opposed in none of the Co1–Co1 pairs at 2.97 Å and all at 7.75 Å", "energy_meV_per_magnetic_atom": 10.9}, {"order": "spins opposed in half of the Co1–Co1 pairs at 2.97 Å and none at 7.75 Å", "energy_meV_per_magnetic_atom": 19.1}, {"order": "spins opposed in all of the Co1–Co1 pairs at 2.97 Å and none at 7.75 Å", "energy_meV_per_magnetic_atom": 31}]}, "ground_state": {"method": "r²SCAN", "program": "dft", "energy_above_hull_meV_per_atom": 20}, "notes_on_the_results": {"notes": ["By their coarse meshes of k-points, the list's energies can be several meV off.", "The magnetic order is undecided, since the lowest states are too close to rank with confidence. One of them has a net moment of 0.9 μB per formula unit, and the values are for another. Spins are parallel out to 5.96 Å, and opposed in half of the Co1–Co1 pairs at 7.75 Å and in half at 8.30 Å. That leaves out the Co atoms with smaller moments. The spins form alternating (110) layers, 7.6 Å apart.", "This is the lowest state found from nine collinear starts. The list's distances and energies, per magnetic atom, are from rougher runs with fewer k-points, on the structure relaxed from parallel spins. With the two compared states relaxed and with the full k-points, this state lies 3.0 meV per magnetic atom below parallel spins. The list leaves out further states, from +21 up. The atoms that count as magnetic here are 1/3 of the Co."]}}